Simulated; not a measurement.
{"formula": "Ca2FeAl2HSi4BO16", "space_group": "P-1", "property": "Bader charges", "method": {"name": "r²SCAN+U (U = 2.5 eV on Fe), with Bader's analysis of the density", "program": "our DFT code", "known_error": "In our tests on over 100 crystals, our DFT code's and VASP's mean charges of an element differed by 0.01 e in the median, and by about 0.3 e at most, in perchlorates, where our DFT code's match a calculation with all the electrons."}, "notes": ["Sites are numbered by element in the order of the structure's list, and are given only where an element's atoms differ by 0.05 e or more.", "A Bader charge is not an oxidation state: in a salt it's usually smaller, and in an alloy it also counts how the atoms share the space.", "Our own script averages the atoms' charges, and gives any maximum of the density on a bond between two like atoms of a non-metal or metalloid to those atoms.", "The remaining notes are on the crystal's structure and ground state.", "In our tests on oxides, the gap in r²SCAN with a U missed measured ones by 0.5 eV on average, and was about as often too wide as too narrow.", "r²SCAN+U can choose the wrong magnetic order, or give one to a crystal that really has none."], "caution": "The crystal's structure or ground state is in some doubt; see the notes after the results.", "values": {"mean_charges_e": {"Ca": 1.65, "Fe": 1.5, "Al": 2.6, "H": 0.62, "Si": 3.33, "B": 2.44, "O": -1.65}, "charges_of_unlike_sites_e": {"O1": -1.66, "O2": -1.64, "O3": -1.5, "O4": -1.67, "O5": -1.7, "O6": -1.67, "O7": -1.58, "O8": -1.59, "O9": -1.65, "O10": -1.68, "O11": -1.65, "O12": -1.71, "O13": -1.7, "O14": -1.66, "O15": -1.66, "O16": -1.64}, "mean_basin_volumes_Å3": {"Ca": 12.2, "Fe": 10.7, "Al": 3.2, "H": 1.7, "Si": 2.8, "B": 1.2, "O": 14.3}}, "structure": {"cell": {"a": 7.13, "b": 8.982, "c": 9.213, "alpha": 88.33, "beta": 77.4, "gamma": 81.71}, "sites": [["Ca", "2i", 0.185, 0.4178, 0.0991], ["Ca", "2i", 0.2505, 0.8937, 0.6525], ["Fe", "2i", 0.2328, 0.611, 0.4102], ["Al", "2i", 0.0529, 0.2461, 0.8008], ["Al", "2i", 0.3518, 0.0783, 0.9354], ["H", "2i", 0.0089, 0.8769, 0.9578], ["Si", "2i", 0.2075, 0.2659, 0.4503], ["Si", "2i", 0.2188, 0.9774, 0.2749], ["Si", "2i", 0.3042, 0.5103, 0.7438], ["Si", "2i", 0.3588, 0.7302, 0.9802], ["B", "2i", 0.4622, 0.2111, 0.6337], ["O", "2i", 0.0219, 0.9343, 0.2423], ["O", "2i", 0.0508, 0.3108, 0.6041], ["O", "2i", 0.0964, 0.1779, 0.9948], ["O", "2i", 0.1257, 0.4334, 0.8438], ["O", "2i", 0.1308, 0.131, 0.3723], ["O", "2i", 0.2047, 0.677, 0.1232], ["O", "2i", 0.227, 0.4036, 0.3384], ["O", "2i", 0.2365, 0.6382, 0.6332], ["O", "2i", 0.2788, 0.884, 0.8996], ["O", "2i", 0.3246, 0.1458, 0.7456], ["O", "2i", 0.3284, 0.8598, 0.3817], ["O", "2i", 0.3804, 0.0051, 0.1275], ["O", "2i", 0.401, 0.586, 0.8648], ["O", "2i", 0.4168, 0.1887, 0.4869], ["O", "2i", 0.4365, 0.255, 0.9804], ["O", "2i", 0.4682, 0.3746, 0.657]], "relaxed_in": "r²SCAN+U (U = 2.5 eV on Fe)", "starting_structure": "a calculated one from the Materials Project"}, "ground_state": {"method": "r²SCAN+U", "program": "our DFT code", "energy_above_hull_meV_per_atom": 0, "magnetic_order": "ferromagnetic", "kind_of_order_is_decided_in_this_method": false}, "notes_on_the_results": {"notes": ["The remaining notes are on the crystal's structure and ground state.", "The magnetic order is undecided, since the lowest states are too close to rank with confidence.", "The gap depends on the order: in r²SCAN+U and on the same k-points, another state, with opposed spins and no net moment, has a gap that is 0.05 eV wider."]}, "run_times": {"this_property": ["Our DFT code, r²SCAN+U single point with Bader charges (54 atoms, 72 k-points, spin-polarised): 3.0 min on 16 vCPUs (AMD EPYC)."]}}